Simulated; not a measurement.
{"formula": "La3SbSe6", "space_group": "Cmc2_1", "property": "refractive index and optical absorption", "method": {"name": "r²SCAN+rVV10 by independent particles, moved to HSE06's gap, without excitons, local fields, phonons or spin–orbit coupling", "program": "dft", "known_error": "In our tests on 54 crystals with direct gaps over 1.2 eV, it missed the refractive index measured below the gap by 3% on average, while Abbe numbers were about a quarter too high, and absorption near the edge was often only half the measured."}, "notes": ["The onsets share the error of HSE06's gap. In our tests on 150 semiconductors to which it gave 1 to 4 eV, HSE06 missed the measured gap by 0.3 eV on average, and was up to about 1 eV too narrow in ionic ones.", "Coordinates of k are in the reciprocal axes of the conventional cell.", "The remaining notes are on the crystal's structure and ground state.", "The gap in r²SCAN+rVV10 is typically 20 to 30% too narrow, by our tests."], "caution": "Some of these results are doubtful; see the notes after them.", "values": {"refractive_index_at_long_wavelengths": 2.89, "electronic_permittivity": 8.38, "refractive_index_at_589_nm": 3.48, "refractive_index_at_589_nm_by_polarisation": {"along a": 3.1, "along b": 3.33, "along c": 4.01}, "birefringence_at_long_wavelengths": 0.285, "birefringence_at_589_nm": 0.901, "abbe_number": null, "onset_of_direct_absorption_at_1_per_μm_eV": 1.75, "onset_above_band_gap_eV": 0.07, "onset_of_direct_absorption_at_10_per_μm_eV": 1.97, "direct_absorption_at_589_nm_per_μm": 10, "efficiency_of_an_ideal_solar_cell_0.5_μm_thick_by_direct_absorption_percent": 26.6}, "structure": {"cell": {"a": 11.512, "b": 14.414, "c": 7.29}, "sites": [["La", "4a", 0, 0.098, 0], ["La", "8b", 0.1837, 0.3997, 0.0967], ["Sb", "4a", 0, 0.3242, 0.6155], ["Se", "4a", 0, 0.2663, 0.2505], ["Se", "4a", 0, 0.49, 0.8537], ["Se", "8b", 0.1643, 0.0294, 0.2967], ["Se", "8b", 0.1649, 0.2398, 0.801]], "relaxed_in": "r²SCAN+rVV10", "starting_structure": "a calculated one from the Alexandria database"}, "ground_state": {"method": "r²SCAN+rVV10", "program": "dft", "energy_above_hull_meV_per_atom": 63, "magnetic_order": "none"}, "notes_on_the_results": {"notes": ["Every transition is moved up by 0.31 eV, which makes the least direct gap 1.74 eV, as in HSE06. The band gap in HSE06 is 1.69 eV, and without phonons nothing is absorbed between the two.", "The transition across r²SCAN+rVV10's least direct gap, at a point near k = (0, 1, 0.17), is weak: its Kane energy 2|p|²/m is 0.91 eV, as a mean over polarisations (0.00 along a, 2.7 along b and 0.00 along c). The first transition at that point whose mean Kane energy is 1 eV or more lies 0.83 eV higher.", "Some polarisation reaches 1 per μm at 1.74 eV, and at 1.94 eV all of them do, a spread of 0.20 eV. By axis, it is first reached at 1.91 eV along a, 1.74 eV along b and 1.94 eV along c.", "Up to 9 eV, the mean ε₂, smoothed by 0.1 eV, has peaks of 6.6 at 2.7 eV, 9.8 at 4.3 eV and 9.2 at 6.0 eV.", "Light of 589 nm lies above the direct gap, so the index there is the real part of a complex one, which we haven't tested and which can change fast with the wavelength. The mean index rises by 0.1282 from 656 to 486 nm, for an Abbe number of 19.4, which doesn't count, since the crystal absorbs at or near those wavelengths.", "Sunlight (AM1.5G) offers 22.9 mA/cm² above the band gap of 1.69 eV, of which a film 500 nm thick on a mirror, with no reflection at its front, absorbs 20.9 by direct transitions. With only the radiative loss of a perfect absorber with that gap, a film's efficiency would be 26.6%.", "Local fields, which are strong in a molecule or a molecular ion, would lower the index most along its bonds, and can halve the birefringence. If p, d or f levels of Sb form a band edge, spin–orbit coupling mixes them, which can brighten a weak or forbidden transition, though not one that parity forbids, and can shrink the spread between polarisations. r²SCAN+rVV10 misplaces the f levels of La, so the transitions from or to them are unreliable."]}, "run_times": {"this_property": ["HSE06 single point with band energies (20 atoms, 36 k-points, bands at 9 k-points): 56 s on 32 vCPUs (AMD EPYC).", "r²SCAN+rVV10 single point with independent-particle optics (20 atoms, 32 k-points, 16-point k-mesh for the optics, 322 bands, k·p interpolation between the k-points): 4.0 min on 4 vCPUs (AMD EPYC).", "r²SCAN+rVV10 single point with independent-particle optics (20 atoms, 32 k-points, 1 k-point for the optics, 104 empty bands): 2.2 min on 4 vCPUs (AMD EPYC).", "Together these used 55 vCPU-minutes."]}}